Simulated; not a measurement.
{"formula": "Mg2CdZnSe4", "space_group": "I-42m", "property": "self-trapping of a carrier as a small polaron", "of": {"carrier": "electron"}, "method": {"name": "r²SCAN+rVV10 supercell at one k-point, searched from several distortions in PBEsol, with the carrier's self-interaction avoided by taking its energy from an orbital of the distorted, neutral cell and its forces from a run with a twentieth of it", "program": "VASP 6.6.1, with our DFT code for the permittivities", "known_error": "In 34 cases in oxides and halides, of which only three were free holes, it agreed with measurement on whether a carrier traps itself."}, "notes": ["A starting distortion around a single atom was calculated for Cd and Zn, and for no other element.", "The remaining notes are on the crystal's structure and ground state.", "The gap in r²SCAN+rVV10 is typically 20 to 30% too narrow, by our tests."], "structure": {"cell": {"a": 5.918, "c": 11.706}, "sites": [["Mg", "4d", 0, 0.5, 0.25], ["Cd", "2a", 0, 0, 0], ["Zn", "2b", 0, 0, 0.5], ["Se", "8i", 0.2359, 0.2359, 0.3755]], "relaxed_in": "r²SCAN+rVV10", "starting_structure": "a calculated one from the Alexandria database"}, "values": {"trapping_energy_eV": 0.0}, "ground_state": {"method": "r²SCAN+rVV10", "program": "our DFT code", "energy_above_hull_meV_per_atom": 20, "magnetic_order": "none"}, "notes_on_the_results": {"notes": ["The supercell has 48 atoms, and its images lie 11.0 Å apart. In that cell, at one mean-value k-point, away from Γ, VASP relaxed two starting distortions with PBEsol, in which none bound the electron, and then the likeliest of them with r²SCAN+rVV10. In r²SCAN+rVV10, at that k-point, the undistorted cell's lowest empty orbital is 57% on Se, 23% on Cd and 15% on Zn, counting only what lies within spheres about the atoms, which would miss much of it if it is s-like.", "No self-trapped electron was found. From the likeliest starting structure it spread too far to count as localised in both functionals, even when the forces that it exerts on the atoms were artificially increased. So the trapping energy is given as 0. A large polaron, wider than the cell, isn't ruled out."]}, "run_times": {"this_property": ["Our DFT code, r²SCAN single point, 2 runs (8 atoms): 6 s (75 k-points) and 11 s (200 k-points) on 4 vCPUs.", "Our DFT code, r²SCAN single point with band energies, 2 runs (8 atoms, 75 k-points): 5 s (bands at 3 k-points) and 17 s (bands at 49 k-points) on 4 vCPUs.", "Our DFT code, r²SCAN DFPT Γ-point phonons, permittivity and Born charges with their ground state (8 atoms, 75 k-points, further k-points of its own for the field's response): 23 s on 16 vCPUs (AMD EPYC).", "pydefect, finite-size charge corrections: 3 s on 4 vCPUs (AMD EPYC)."]}}